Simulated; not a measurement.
{"formula": "KPaAs2", "space_group": "R-3m", "property": "lattice thermal conductivity", "of": {"temperature_K": 300}, "method": {"name": "the phonons' Boltzmann equation with three-phonon, four-phonon and isotope scattering, and wave-like tunnelling between branches, on forces from r²SCAN+rVV10", "program": "The DFT code, phono3py 4.13 and FourPhonon 1.3, with our own scripts for the force constants", "known_error": "In our test of r²SCAN near 300 K on 44 crystals that are bonded in three dimensions, it lay typically 13% above single crystals' measured values and 50% above polycrystals', and one in ten was off by a factor of 2."}, "notes": ["The crystal is taken as perfectly ordered, and any mixing of its elements on one kind of site, as in a solid solution, would usually lower the conductivity, and greatly if their masses differ widely.", "The conductivity is a mean over directions, for the perfect lattice as it is at 0 K, whether or not that survives to this temperature.", "The force constants were fitted to the forces in 108 randomly displaced supercells, with Born charges found by perturbation theory with r²SCAN.", "The strongest bonds set the cubic forces' share, which says little of a loosely held atom.", "The carriers' medians are weighted by the heat that each mode carries, and that of the free path needn't be the product of the other two. These medians follow whichever modes still carry the heat, so more scattering can raise them.", "The carriers' speed along a direction is only its part that way, and the figures that name no direction are of the mean.", "Branches are counted from the lowest at each wavevector.", "The phonons' mesh has 3,969 wavevectors, and a listed mode's share of the heat is that of all its equivalent wavevectors together. The modes nearest Γ also stand for the longer waves that the mesh misses, so their shares, and those of the lowest frequencies, depend on the mesh.", "Tunnelling between branches is in the conductivity, and is left out of the shares of the heat and of the medians.", "The grains' walls are taken to scatter every phonon. The values by axis within one grain include tunnelling.", "Pa is taken as one isotope, and the defects that radioactive decay leaves in a real crystal, which lower its conductivity, are left out.", "Wavevectors q are in the reciprocal axes of the conventional cell.", "The vibrations are calculated without spin–orbit coupling, which can shift them with such heavy atoms.", "The remaining notes are on the crystal's structure and ground state.", "Few compounds of Pa have been made, so a missing competing phase is likelier than usual.", "The gap in r²SCAN+rVV10 is typically 20 to 30% too narrow, by our tests."], "caution": "Some of these results are doubtful; see the notes after them.", "values": {"conductivity_W_per_m_K": 6.2, "conductivity_by_axis_W_per_m_K": {"a": 8.3, "b": 8.3, "c": 1.9}, "isotopically_pure_conductivity_W_per_m_K": 6.2, "conductivity_in_100_nm_grains_W_per_m_K": 4.2, "conductivity_by_axis_within_one_100_nm_grain_W_per_m_K": {"a": 5.8, "b": 5.8, "c": 1.1}, "frequency_below_which_heat_is_carried_in_100_nm_grains_cm-1": {"50%": 68, "90%": 121}, "percent_of_heat_by_the_lowest_three_branches_in_100_nm_grains": 84, "lattice_thermal_diffusivity_mm2_per_s": 4.5, "isochoric_heat_capacity_MJ_per_m3_K": 1.36, "heat_carriers": {"median_free_path_nm": 42, "median_speed_km_per_s": 1.9, "median_lifetime_ps": 21, "percent_of_heat_capacity_that_carries_half_the_heat": 4.3}, "heat_carriers_along_the_best_direction": {"median_speed_km_per_s": 1.5, "median_lifetime_ps": 21, "percent_of_heat_capacity_that_carries_half_the_heat": 2.7}, "heat_carriers_along_the_worst_direction": {"median_speed_km_per_s": 1.1, "median_lifetime_ps": 25, "percent_of_heat_capacity_that_carries_half_the_heat": 0.53}, "frequency_below_which_heat_is_carried_cm-1": {"50%": 63, "90%": 104}, "percent_of_heat_by_frequency_cm-1": {"0 to 20": 10, "20 to 40": 14, "40 to 60": 20, "60 to 80": 30, "80 to 100": 15, "100 to 120": 3, "120 to 140": 2, "140 to 160": 1, "over 160": 4}, "percent_of_heat_by_branch": {"1": 17, "2": 37, "3": 34, "4": 2, "5": 2, "6": 1, "7 to 12": 6}, "modes_that_carry_the_most_heat": [{"branch": 3, "at": "q = (1/21, 0, 0)", "equivalent_wavevectors": 6, "frequency_cm-1": 18, "speed_km_per_s": 4.1, "lifetime_ps": 70, "percent_of_heat": 1.8}, {"branch": 2, "at": "q = (1/21, 0, 1/3)", "equivalent_wavevectors": 6, "frequency_cm-1": 13, "speed_km_per_s": 2.1, "lifetime_ps": 230, "percent_of_heat": 1.5}, {"branch": 2, "at": "q = (1/21, 0, 0)", "equivalent_wavevectors": 6, "frequency_cm-1": 11, "speed_km_per_s": 2.5, "lifetime_ps": 150, "percent_of_heat": 1.4}, {"branch": 1, "at": "q = (1/21, 0, 1/3)", "equivalent_wavevectors": 6, "frequency_cm-1": 12, "speed_km_per_s": 1.9, "lifetime_ps": 220, "percent_of_heat": 1.1}, {"branch": 1, "at": "q = (0, 1/21, 1/3)", "equivalent_wavevectors": 6, "frequency_cm-1": 14, "speed_km_per_s": 2.1, "lifetime_ps": 170, "percent_of_heat": 1.1}, {"branch": 3, "at": "q = (1/21, 1/21, 0)", "equivalent_wavevectors": 6, "frequency_cm-1": 30, "speed_km_per_s": 4.0, "lifetime_ps": 40, "percent_of_heat": 0.8}, {"branch": 2, "at": "q = (2/21, 0, 1/3)", "equivalent_wavevectors": 6, "frequency_cm-1": 20, "speed_km_per_s": 2.1, "lifetime_ps": 120, "percent_of_heat": 0.6}, {"branch": 3, "at": "q = (0, 1/21, 1/3)", "equivalent_wavevectors": 6, "frequency_cm-1": 22, "speed_km_per_s": 3.2, "lifetime_ps": 40, "percent_of_heat": 0.6}], "heat_capacity_weighted_anharmonic_linewidth_percent_of_frequency": 0.9, "cubic_forces_at_classical_thermal_displacements_percent_of_harmonic": 20, "four_phonon_percent_of_heat_carrying_phonons_scattering": 8, "tunnelling_percent_of_conductivity": 1}, "structure": {"cell": {"a": 4.253, "c": 22.55}, "sites": [["K", "3a", 0, 0, 0], ["Pa", "3b", 0, 0, 0.5], ["As", "6c", 0, 0, 0.2304]], "relaxed_in": "r²SCAN+rVV10", "starting_structure": "a calculated one from the Alexandria database"}, "ground_state": {"method": "r²SCAN+rVV10", "program": "dft", "energy_above_hull_meV_per_atom": 0, "magnetic_order": "none"}, "notes_on_the_results": {"notes": ["The conductivity would be 11% higher without four-phonon scattering, and 4% lower in the relaxation-time approximation.", "Our own correction for the longest sound waves, which phono3py's mesh samples poorly, gives 4% of the conductivity.", "By the fitted force constants, the lowest optical mode at Γ is 97 cm⁻¹, moving the atoms mostly perpendicular to c, with 88% of its kinetic energy on K and 12% on Pa; and the lowest mode of the waves that double the cell, at q = (0, 0, 3/2), is 30 cm⁻¹, moving the atoms mostly perpendicular to c, with 64% of its kinetic energy on Pa and 36% on As. Under 40 cm⁻¹ the fit can be off by tens of cm⁻¹, and can hide a weak instability. A mode can be low because its atoms are heavy, so these shares needn't show which atom is held most loosely.", "A separate calculation of its harmonic spectrum, by frozen waves, found no imaginary mode at its own wavevectors."]}, "run_times": {"this_property": ["Drawing of randomly displaced supercells: 1 s on 4 vCPUs (Intel Xeon).", "r²SCAN+rVV10 single point, 60 runs: from 6 s (32 atoms, 6 k-points) to 34 s (32 atoms, 24 k-points) on 16 vCPUs, summing to 15 min.", "r²SCAN+rVV10 single point, 52 runs: from 11 s (16 atoms, 2×2×2 k-mesh) to 50 s (20 atoms, 16 k-points) on 4 vCPUs (Intel Xeon), summing to 22 min.", "r²SCAN DFPT permittivity and Born charges with their ground state (4 atoms, 242 k-points, 1,936-point k-mesh for the field's response in a reduced basis, 3,872-point k-mesh for the sum of the electric susceptibility): 3.7 min on 16 vCPUs (Intel Xeon).", "phono3py and FourPhonon, phonon Boltzmann transport with three-phonon scattering and randomly sampled four-phonon processes, after a fit of force constants to given forces (4 atoms, 3,969 three-phonon q-points): 3.9 min on 16 vCPUs (AMD EPYC).", "Together these used 7.4 vCPU-hours."]}}